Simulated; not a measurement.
{"formula": "La2TiIr4Ga3", "space_group": "P-4m2", "property": "Mössbauer parameters", "of": {"nucleus": "193Ir"}, "method": {"name": "r²SCAN", "program": "dft", "known_error": "These runs use's own PAW data, which differ from the ground state's."}, "notes": ["Spin–orbit coupling is left out, which can move the gradients at and beside Ir. In our tests it moved some heavy elements' by next to nothing, and Bi's in Bi₂Se₃ by over half."], "values": {"sites": {"Ir1": {"isomer_shift_mm_per_s": 0.03, "quadrupole_splitting_mm_per_s": 4.81, "Vzz_1e21_V_per_m2": 31.2, "asymmetry": 0, "Vzz_axis": "along c"}, "Ir2": {"isomer_shift_mm_per_s": 0.09, "quadrupole_splitting_mm_per_s": 4.23, "Vzz_1e21_V_per_m2": 27.4, "asymmetry": 0, "Vzz_axis": "along c"}, "Ir3": {"isomer_shift_mm_per_s": 1.69, "quadrupole_splitting_mm_per_s": -4.77, "Vzz_1e21_V_per_m2": -28.2, "asymmetry": 0.79, "Vzz_axis": "along c (towards a neighbouring Ga)"}}, "mean_isomer_shift_mm_per_s": 0.88}, "structure": {"cell": {"a": 4.237, "c": 10.632}, "sites": [["La", "2g", 0, 0.5, 0.2654], ["Ti", "1a", 0, 0, 0], ["Ir", "1c", 0.5, 0.5, 0.5], ["Ir", "1d", 0, 0, 0.5], ["Ir", "2g", 0, 0.5, 0.8638], ["Ga", "1b", 0.5, 0.5, 0], ["Ga", "2g", 0, 0.5, 0.6224]], "relaxed_in": "r²SCAN", "starting_structure": "a calculated one from the Alexandria database"}, "ground_state": {"method": "r²SCAN", "program": "dft", "energy_above_hull_meV_per_atom": 21, "magnetic_order": "none"}, "notes_on_the_results": {"notes": ["The parameters are for atoms at rest. Velocities are for the γ ray of 73 keV. The splitting has the sign of eQVzz, for the ground level's tabulated quadrupole moment Q of +751 mb (Stone, IAEA, INDC(NDS)-0833, 2021). A site's number counts its element's sites in the structure's order.", "By Löwdin's projections in the DFT code, Ir1's d orbitals hold 8.09 electrons, and dxy + dx²−y² − (dxz + dyz)/2 − dz² is −0.14, with z along the axis of Vzz; Ir2's d orbitals hold 8.07 electrons, and dxy + dx²−y² − (dxz + dyz)/2 − dz² is −0.16, with z along the axis of Vzz; Ir3's d orbitals hold 8.12 electrons, and dxy + dx²−y² − (dxz + dyz)/2 − dz² is +0.08, with z along the axis of Vzz. These counts move charge from anions to cations, so they compare only between sites with like neighbours, and to about 0.03 electron. A positive imbalance makes Vzz more positive, but uneven p orbitals, which aren't counted, often outweigh it.", "The isomer shift is against Ir metal, from the density at the nucleus by a straight line that is fitted to the measured shifts of 7 sites. So few sites make the known error itself unsure, and five of them are complex ions, which we calculated in salts of our own choice."]}, "run_times": {"this_property": ["r²SCAN single point with electric field gradients (10 atoms, 2,000 k-points): 93 s on 4 vCPUs (Intel Xeon).", "r²SCAN single point with electric field gradients on a coarser k-mesh as a check (10 atoms, 968 k-points): 77 s on 4 vCPUs (Intel Xeon).", "r²SCAN single point (10 atoms, 432 k-points): 44 s on 4 vCPUs (AMD EPYC).", "Together these used 14 vCPU-minutes."]}}